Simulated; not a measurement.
{"formula": "Ag6AuZn5", "space_group": "Immm", "property": "optical response and colour of a metal", "method": {"name": "r²SCAN", "program": "dft", "known_error": "In our tests on 21 metals, its reflectance near 633 nm missed the measured one by 4 percentage points in the median, but by 19 to 28 in copper, TiN and AuAl₂, and in an earlier test by 38 in VN."}, "notes": ["The spectrum is that of independent particles, without local fields or spin–orbit coupling. The free electrons' damping isn't calculated, but taken as 0.1 eV. The transitions between bands are smeared by 0.1 eV, and their lifetimes, which would smooth peaks and dips, are left out.", "A reflectance is a flat surface's at normal incidence, and the colour is that of its mirror reflection in daylight. They and ε are means over polarisations. The film is free-standing and has that mean ε, and the sunlight is AM1.5G. The sphere is far smaller than the wavelength, and a value for a range is a mean over photon energy.", "r²SCAN puts the filled d bands of Ag too high, so any transitions from them begin too low, in a true metal by some tenths of an eV.", "The lowest plasmon is taken as the first energy at which ε₁ rises through zero with an ε₂ under 2, or under 5 if that zero is sharp."], "structure": {"cell": {"a": 4.205, "b": 7.226, "c": 12.523}, "sites": [["Ag", "4g", 0, 0.2726, 0], ["Ag", "8l", 0, 0.2357, 0.33], ["Au", "2b", 0, 0.5, 0.5], ["Zn", "2c", 0.5, 0.5, 0], ["Zn", "4i", 0, 0, 0.1558], ["Zn", "4j", 0.5, 0, 0.3243]], "relaxed_in": "r²SCAN", "starting_structure": "a calculated one from the Alexandria database"}, "values": {"unscreened_plasma_energy_of_free_electrons_eV": 8.09, "least_unscreened_plasma_energy_over_polarisations_eV": 7.64, "polarisation_of_plasmon_and_onset": "along a", "lowest_plasmon_eV": null, "interband_onset_eV": null, "reflectance_percent": {"450 nm": 67, "550 nm": 70, "633 nm": 82, "650 nm": 85}, "permittivity_at_633_nm": {"ε1": -14, "ε2": 6.2}, "interband_ε2": {"0.5 eV": 89, "0.75 eV": 26, "1 eV": 11, "1.25 eV": 5.9, "1.5 eV": 4.1, "2 eV": 5.9, "3 eV": 6.7, "5 eV": 3.7}, "plasmonic_quality_−ε1/ε2_at_633_nm": 2.3, "colour_CIELAB": {"L*": 88, "a*": 4, "b*": 4, "C*": 6}, "sunlight_absorbed_by_an_opaque_piece_percent": 16, "daylight_through_a_10_nm_film_percent": 36, "width_of_hyperbolic_range_eV": 0.0, "absorption_of_a_small_sphere_in_water_um2_per_um3": {"400 to 700 nm": 20, "700 to 1350 nm": 0.87}, "mean_interband_ε2_from_800_to_2500_nm": 19}, "ground_state": {"method": "r²SCAN", "program": "dft", "energy_above_hull_meV_per_atom": 34, "magnetic_order": "none"}, "notes_on_the_results": {"notes": ["The free electrons' plasma energy is 8.09 eV (8.8 along a, 7.6 along b and 7.8 along c). The plasmon is given for light polarised along a, where the crystal conducts best. That polarisation's ε₁ first rises through zero at 7.38 eV, but with an ε₂ of 2.7 that is too damped to count as a plasmon. With such a loss a zero counts only if its width is under a fifth of its energy, and this one's width is more than that energy. That polarisation has no plasmon up to 22 eV.", "Up to 8 eV, the mean ε₂ of the transitions between bands has a local peak of 8.9 at 2.4 eV. For light polarised along a, the ε₂ of the transitions between bands is already over 1 at 0.3 eV, the lowest energy that is looked at, so no onset is given.", "At 633 nm, depending on the polarisation, it reflects 84% along a, 78% along b and 84% along c, a contrast of 6 points.", "The absorption of a small sphere of it in water has no strong, clear peak between 0.5 and 5 eV, but rises to 117 μm² per μm³ by 5 eV. The sphere's plasmon needs ε₁ near −3.5 and a small ε₂.", "From 7.31 eV to 7.67 eV, ε₁ is negative for one polarisation and positive for another. But to count as hyperbolic it has to be larger in size than ε₂ in both, and no such range is 0.05 eV wide. Within that stretch it comes nearest at 7.52 eV, where ε is 0.05 + 2.7i along a, −0.06 + 2.4i along b and 0.07 + 2.7i along c."]}, "run_times": {"this_property": ["r²SCAN single point with independent-particle optics (12 atoms, 324 k-points, 162-point k-mesh for the optics, 157 bands, k·p interpolation between the k-points): 3.2 min on 4 vCPUs (Intel Xeon)."]}}